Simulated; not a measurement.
{"material": "Pca2₁ ZrO₂(110) on Fm-3m Ag(110)", "what": "A dielectric film's permittivity, and the inverse capacitance of its ideal interface, calculated in r²SCAN+rVV10", "check_against_measurements": "The interface capacitance from this method failed its check against measurements, so it is only an ideal, abrupt interface's and shouldn't be taken for a real device's. On six measured capacitors it did worse than guessing, being about 60 m²/F too low for two of amorphous Al₂O₃, for which sapphire stood in, and from 7 too low to 9 too high for the others. The permittivities were far better than guessing, but also missed the bars that were set beforehand: the static one through a few crystals with soft modes, and the electronic one narrowly.", "cell": {"method": "Both lattices are from r²SCAN+rVV10 in VASP, and the electrode is strained to fit the film. This is the pair's smallest fit, whose faces needn't be those that would grow. The learned potential PET-MAD, with D3's dispersion, relaxed 32 placings and chose the endings and how the two lie. r²SCAN+rVV10 in our DFT code then relaxed the stack to 0.01 eV/Å, within any symmetry that it nearly had, and with the electrode's last 3 Å held where that potential left it. The DFT runs have no spin. It wasn't searched for unstable modes, and nothing tests whether the two would react.", "film": {"bulk_lattice_lengths_A": [5.272, 5.064, 5.085], "atoms": 72, "thickness_between_outer_atoms_A": 20.4, "plane_at_the_interface_before_relaxing": "2 Zr and 3 O"}, "electrode": {"bulk_lattice_lengths_A": [4.083, 4.083, 4.083], "atoms": 21, "thickness_between_outer_atoms_A": 8.4, "plane_at_the_interface_before_relaxing": "3 Ag", "strain_in_the_plane": "+3.4% and +1.7%"}, "shortest_distance_across": "2.29 Å, from the electrode's Ag to the film's O"}, "definitions": "The permittivity is along the film's normal. For a film of thickness t, 1/C per area is t/(ε ε₀) plus this one interface's inverse capacitance, and a capacitor's other interface adds its own. t counts from where the film would begin if all its atoms had the density of its middle, and each Å by which that plane is moved into the film adds 11.29/ε m²/F. A negative value only means that the film acts thinner than t. The added oxide thickness is the same quantity in Å of SiO₂. The electrode's imperfect screening is included. A small part of that, the Fermi level's rise within its bands, was worked out from its levels outside the program. Here t counts from 1.37 Å above the electrode's highest atom. Our DFT code's own output counts t from the input's dielectric_boundary, midway between the two sides, and lacks that small part, so it prints another value.", "with_relaxed_ions": {"method": "r²SCAN+rVV10, on 5×4 k-points with 0.15 eV of Gaussian smearing. A charged sheet over the film draws in 3×10¹² electrons per cm², and the values come from a straight line through the potential's change in the film. The ions relax in its field, at 0 K, with the film free along its normal and in shear but clamped in its plane. Constant forces cancel those that the first relaxation left.", "program": "Our DFT code (PAW, 500 eV)", "known_error": "The permittivity was a median of 4% from measurements at room temperature, on 39 crystals, but four of the five measured above 30 came out 18 to 110% too high. The inverse capacitance failed its check, and in trials on about 40 stacks a thicker film, a tighter relaxation or an electrode's finer k-mesh moved it by up to 0.8 m²/F, but for one that then fell into another structure.", "warnings": ["Some of these results are doubtful; see the notes after them."], "errors_from_the_lines_bend_and_any_leak_alone": {"permittivity": 0.2, "inverse_capacitance_m2_per_F": 0.05}, "static_permittivity": 24.4, "inverse_interface_capacitance_m2_per_F": 1.2, "added_oxide_thickness_A": 0.4, "notes_on_the_results": {"warnings": ["The gate stack's results may be inaccurate because the permittivity varies by 1.0% near the middle of the film. Use a thicker film of one material."]}}, "with_frozen_ions": {"method": "r²SCAN+rVV10, on 5×4 k-points with 0.15 eV of Gaussian smearing. A charged sheet over the film draws in 3×10¹² electrons per cm², and the values come from a straight line through the potential's change in the film. The ions are frozen.", "program": "Our DFT code (PAW, 500 eV)", "known_error": "The permittivity was 5% too high on average, against 36 measured crystals. This inverse capacitance wasn't compared with measurements. A k-mesh twice as fine moved it by up to 0.3 m²/F on ten electrodes. VASP repeated it within 0.5 on five of the six stacks that had a value in both codes.", "errors_from_the_lines_bend_and_any_leak_alone": {"permittivity": 0.006, "inverse_capacitance_m2_per_F": 0.03}, "electronic_permittivity": 5.11, "inverse_interface_capacitance_m2_per_F": 1.5, "added_oxide_thickness_A": 0.5}, "bulk_crystal": {"method": "The dielectric response of the film's bulk crystal in r²SCAN+rVV10, along the film's normal, at 0 K and in a fixed cell", "program": "our DFT code", "known_error": "Against measurements, the electronic value was 5% too high on average (41 crystals). The static one was a median of 5% off (43), but up to 60% too high where a mode is soft, and over three times too high in rutile.", "pressure_at_this_lattice_GPa": -0.3, "static_permittivity": 24.4, "electronic_permittivity": 5.11}, "structure": {"about": "As relaxed above. The first 72 atoms are the film's.", "cell_in_the_plane_A": [[5.085, 0.0], [0.0, 7.31]], "symbols": "O O O Zr Zr O O Zr Zr O O O O O O Zr Zr O O Zr Zr O O O O O O Zr Zr O O Zr Zr O O O O O O Zr Zr O O Zr Zr O O O O O O Zr Zr O O Zr Zr O O O O O O Zr Zr O O Zr Zr O O O Ag Ag Ag Ag Ag Ag Ag Ag Ag Ag Ag Ag Ag Ag Ag Ag Ag Ag Ag Ag Ag", "positions_A": "1.03 7.12 36.88; 3.26 4.20 36.85; 3.66 7.00 36.68; -0.16 1.39 36.45; 4.83 5.33 36.41; 0.68 3.31 36.34; 3.12 1.80 35.54; 2.36 7.13 35.11; 2.38 3.64 35.09; 1.09 5.44 34.79; 0.58 1.00 34.67; 3.65 5.36 34.66; 1.09 3.30 33.29; 3.08 0.41 33.24; 3.64 3.19 33.14; -0.15 5.00 32.98; 4.89 1.52 32.82; 0.53 6.84 32.38; 3.08 5.33 31.91; 2.37 3.36 31.44; 2.36 7.13 31.31; 1.08 1.68 31.14; 0.53 4.43 31.06; 3.62 1.55 31.03; 1.08 6.81 29.62; 3.06 3.91 29.59; 3.63 6.68 29.49; -0.18 1.22 29.35; -0.19 5.00 29.23; 0.51 3.03 28.72; 3.06 1.52 28.27; 2.36 6.86 27.77; 2.36 3.33 27.64; 1.08 5.18 27.51; 0.52 0.63 27.41; 3.62 5.04 27.38; 1.08 3.01 25.97; 3.06 0.11 25.94; 3.62 2.87 25.84; -0.18 4.72 25.71; -0.19 1.19 25.58; 0.51 6.53 25.08; 3.05 5.03 24.63; 2.35 3.06 24.12; 2.36 6.83 24.00; 1.08 1.37 23.86; 0.52 4.14 23.76; 3.62 1.24 23.73; 1.08 6.51 22.32; 3.06 3.62 22.29; 3.62 6.37 22.20; -0.18 0.92 22.05; -0.18 4.69 21.92; 0.52 2.72 21.44; 3.07 1.21 20.96; 2.35 6.54 20.51; 2.37 3.04 20.36; 1.08 4.88 20.22; 0.54 0.34 20.10; 3.62 4.74 20.07; 1.09 2.73 18.69; 3.11 7.04 18.66; 3.60 2.59 18.57; 4.88 4.41 18.30; 4.88 0.92 18.27; 0.53 6.23 17.77; 3.11 4.72 17.12; 2.29 2.74 16.90; 2.31 6.66 16.84; 1.10 1.06 16.72; 0.58 3.76 16.47; 3.56 0.98 16.48; 3.67 0.33 6.00; 1.13 0.33 7.26; 3.68 0.33 8.76; 1.15 0.36 10.15; 3.71 0.36 11.54; 1.20 0.39 13.05; 3.78 0.38 14.28; 0.28 2.77 6.00; 2.83 2.77 7.26; 0.29 2.77 8.76; 2.83 2.78 10.15; 0.29 2.79 11.60; 2.83 2.81 13.04; 0.24 2.91 14.37; 1.98 5.20 6.00; 4.52 5.20 7.26; 1.98 5.21 8.76; 4.53 5.21 10.13; 1.99 5.23 11.50; 4.56 5.28 12.98; 2.05 5.25 14.24"}, "run_times": ["structure search with the learned potential PET-MAD and D3 (93 atoms): 248 s on 16 vCPUs (AMD EPYC).", "r²SCAN+rVV10 relaxation of the stack in our DFT code (93 atoms): 570 s on 16 vCPUs (AMD EPYC).", "r²SCAN+rVV10 gating of the stack with frozen ions in our DFT code (93 atoms): 450 s on 16 vCPUs (AMD EPYC).", "r²SCAN+rVV10 gating of the stack with relaxed ions in our DFT code (93 atoms): 2,105 s on 32 vCPUs (AMD EPYC).", "r²SCAN+rVV10 dielectric response of the bulk crystal in our DFT code (12 atoms): 41 s on 16 vCPUs (AMD EPYC)."]}